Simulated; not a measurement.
{"formula": "CoGaO3", "space_group": "R-3", "property": "spin–orbit splittings at the band edges", "method": {"name": "r²SCAN with spin–orbit coupling", "program": "dft", "known_error": "In our tests on 11 semiconductors with no atom heavier than tellurium, r²SCAN's split-off energies were typically 5% under the measured ones (in Carrier and Wei, arXiv:cond-mat/0403409), while its gaps are usually too narrow, and its spin splittings have had only one test against measurement (Sakano et al., arXiv:1205.3005)."}, "notes": ["The bands, and so the gap, were made self-consistent with spin–orbit coupling, with no atom moved.", "The crystal has an inversion, which with time reversal keeps every level twofold, so no band's spins are split.", "Coordinates of k are in the reciprocal axes of the conventional cell.", "The remaining notes are on the crystal's structure and ground state.", "In a compound of low-spin Fe, Co or Ni without moments, the gap in r²SCAN+U can be too wide as well as too narrow."], "values": {"r²SCAN_gap_without_the_coupling_eV": 1.94, "r²SCAN_gap_with_the_coupling_eV": 1.94, "valence_top_at": "near k = (0.31, 0.06, 1.13)", "conduction_bottom_at": "near k = (0.17, 0.31, 1.04)", "valence_spin_splitting_meV": 0, "valence_spin_splitting_coefficient_α_eV_Å": 0, "conduction_spin_splitting_meV": 0, "conduction_spin_splitting_coefficient_α_eV_Å": 0}, "structure": {"cell": {"a": 4.884, "c": 13.201}, "sites": [["Co", "6c", 0, 0, 0.1569], ["Ga", "6c", 0, 0, 0.3605], ["O", "18f", 0.0096, 0.3073, 0.7518]], "relaxed_in": "r²SCAN+U (U = 2.3 eV on Co)", "starting_structure": "a calculated one from the Alexandria database"}, "ground_state": {"method": "r²SCAN+U", "program": "dft", "energy_above_hull_meV_per_atom": 48, "magnetic_order": "none"}, "notes_on_the_results": {"notes": ["Without the coupling, neither edge is a threefold level that lies clear of the other bands, so no split-off energy is given."]}, "run_times": {"this_property": ["r²SCAN single point, 2 runs (10 atoms): 6 s (100 k-points) and 11 s (432 k-points) on 4 vCPUs (AMD EPYC).", "r²SCAN single point with band energies, 3 runs (10 atoms, 100 k-points): from 6 s (bands at 31 k-points) to 11 s (bands at 147 k-points) on 4 vCPUs (AMD EPYC), summing to 24 s.", "r²SCAN+SOC single point with band energies (10 atoms, 100 k-points, with a search for the band edges over many further k-points): 9 s on 16 vCPUs (AMD EPYC).", "Together these used 5.1 vCPU-minutes."]}}